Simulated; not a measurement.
{"molecule": "HfCpF", "what": "How (cyclopentadienyl)fluorohafnium ionises, takes up an electron and breaks into ions, in the gas", "formula": "C5H5FHf", "ligands": {"Cp": "cyclopentadienyl"}, "about": "Each species is calculated as one molecule in vacuum, in its lowest form found. Molecules are chosen to fill series, and some have never been made.", "series": ["The ions of MCpF, in the gas", "The ions of HfFX, in the gas", "The ions of HfCpX, in the gas", "The ions of HfCpₙF, in the gas", "The ions of HfCp₂₋ₙFₙ, in the gas", "The ions of HfCpFₙ, in the gas", "Ions by the loss of Cp from MCpF, in the gas", "Ions by the loss of X from HfFX, in the gas", "Ions by the loss of Cp from HfCpX, in the gas", "Ions by the loss of Cp from HfCpFₙ, in the gas", "Ions by the loss of F from MCpF, in the gas", "Ions by the loss of F from HfFX, in the gas", "Ions by the loss of X from HfCpX, in the gas", "Ions by the loss of F from HfCpₙF, in the gas", "Ions by the loss of F from HfCpFₙ, in the gas"], "method": {"program": "PySCF 2.15.1, with density fitting. Our own code converges most of its orbitals, by direct minimisation, moves the atoms, and does some of its sums in a faster order.", "structures": "Relaxed in ωB97X-D3(BJ) and def2-TZVP (def2-SVP on C and H past 12 atoms), with core potentials beyond Kr, and with diffuse s and p functions for an anion. Differences of its forces gave the harmonic vibrations. Hirshfeld's charges and spins rest on spherical, spin-restricted Hartree–Fock atoms in their ground configurations, with fractional fillings.", "search": "A neutral's shapes, conformers and spins were searched with the learned potential OrbMol-v2, and then with DFT. Each ion was relaxed in its likely spins, first in def2-SVP, from the neutral's structure, from forms that the potential proposed and, with up to 8 atoms, from stretched and bent ones. It's the lowest form that any start reached, even if its bonds changed. Other isomers weren't searched for, and may lie lower.", "energies": "Differences of single points on those structures, with all electrons and scalar relativity (X2C), in x2c-TZVPPall with diffuse s, p and d functions (on H, x2c-TZVPall with a diffuse s). Each electronic state is the lowest found in ωB97X-D3(BJ), and the other methods start from it. Open shells are unrestricted, and so is a singlet where that was found to lower it. The main method is ωB97M-V, whose VV10 term is added after convergence, and B2GP-PLYP is a double hybrid. Each species has the spin that is lowest in ωB97M-V, unless all three other functionals put another lower. PBE0, and r²SCAN more so, tend to spread a hole or an extra electron too widely, which makes such ions too stable. An anion counts only if it holds its electron, in ωB97M-V and at its own structure, since the energy of one that doesn't depends on the basis.", "CCSD(T)": "On BHandHLYP's determinant of the same state, in x2c-QZVPPall with diffuse s to f functions (on H, x2c-TZVPPall with diffuse s and p). The empty orbitals are cut to the natural ones with fillings over about 10⁻⁴, and MP2 adds the rest. The valence is correlated, with the outer core of groups 1 to 12 and the filled d shell of groups 13 and 14. It isn't extrapolated to a complete basis.", "shared_terms": "Every method's value includes the same spin–orbit shift, from two-component X2C with Boettger's screening, in a split-valence basis, with 30% exact and 70% non-collinear Slater exchange, whose spin part is scaled where a transition metal's spin would otherwise change. In tests that scaling itself lowered a state by up to 0.14 eV (2% of an ionisation energy), and which states had it isn't recorded. The shift can also miss much of a degenerate level's lowering, which matters most in small radicals of heavy metals. Adiabatic values and thresholds are for 0 K, with the same unscaled zero-point energies. Vertical ones have none. An affinity is positive where the anion lies below the neutral.", "neutrals_whose_search_was_refined_in_PBE0-D3(BJ)_in_dft": ["HfF", "Cp"]}, "checks_against_measurements": ["On 24 measured vertical ionisation energies of transition metals' compounds (d⁰ and d¹⁰ halides and oxides, metallocenes and two carbonyls), ωB97M-V is off by a mean of 0.22 eV (2.3%), which passes the limit of 5% that was set beforehand, as do its trends. It had no case like this one, so this counts as unchecked.", "On 23 measured adiabatic ionisation energies of transition metals' compounds (small oxides, carbonyls, Cp compounds and three monofluorides), ωB97M-V is off by a mean of 0.22 eV (2.9%), which passes the limit of 5% that was set beforehand, as do its trends. It had no case like this one, so this counts as unchecked.", "On 36 measured adiabatic electron affinities of transition metals' compounds (mostly oxides and carbonyls, with only two halides), ωB97M-V is off by a mean of 0.20 eV (9.8%), which passes the limit of 12% that was set beforehand, as do its trends. It had no case like this one, so this counts as unchecked.", "On 14 measured vertical detachment energies (two thirds of them of metal halides' closed-shell anions), ωB97M-V is off by a mean of 0.13 eV (2.7%), but that is too few to judge. It gave no value for 1 more. Its mean signed error is -2.0%, and its largest is 0.22 eV. Its differences between related molecules are 17% off, and 5 of the 5 that are clearly not zero have the right sign. The other methods' mean errors are PBE0-D3(BJ) 11.1% on 14, r²SCAN-D4 15.0% on 14, B2GP-PLYP-D3(BJ) 5.4% on 14, CCSD(T) 1.2% on 14.", "On 16 measured thresholds of dissociative ionisation (of halomethanes, three hydrides and three carbonyls), ωB97M-V is off by a mean of 0.25 eV (2.1%), which passes the limit of 3% that was set beforehand, as do its trends. It had no case like this one, so this counts as unchecked.", "Vertical affinities and the other thresholds have no check of their own."], "check_of_the_search": "120 of these molecules, of up to 25 atoms, were drawn at random and calculated again from other starts, with twice the search. Of 63 main-group ones, 59 kept their ionisation energies and adiabatic affinity within 0.05 eV (about 0.5% of an ionisation energy), and in 1 a value changed by over 0.2 eV or only one search found the ion. Of 57 with a transition metal, 54 kept their ionisation energies and adiabatic affinity within 0.05 eV (about 0.5% of an ionisation energy), and in none a value changed by over 0.2 eV or only one search found the ion.", "check_in_a_second_code": "Psi4 1.11 repeated ωB97M-V's single points for 56 small molecules drawn at random, from its own first guess and with no search for the electronic state. Of 99 adiabatic ionisation energies and affinities, 88 agree within 0.02 eV (about 0.2% of an ionisation energy, or 1% of an affinity), and 9 differ by over 0.1 eV. In 8 of those Psi4's total energies are the higher, as they would be if it stopped in a higher state. The median difference is 0.3 meV. ", "doubts": ["Some of these results are doubtful; see the notes after them."], "ionisation": {"vertical_ionisation_energy": {"eV": {"ωB97M-V": 6.94, "PBE0-D3(BJ)": 6.93, "r²SCAN-D4": 6.86, "B2GP-PLYP-D3(BJ)": 6.93, "CCSD(T)": 6.78}, "agreement": "They agree on its sign, and span 0.16 eV (2% of ωB97M-V's).", "of_which_eV": {"spin–orbit": 0.09}}, "adiabatic_ionisation_energy": {"eV": {"ωB97M-V": 6.53, "PBE0-D3(BJ)": 6.4, "r²SCAN-D4": 6.41, "B2GP-PLYP-D3(BJ)": 6.44, "CCSD(T)": 6.53}, "agreement": "They agree on its sign, and span 0.13 eV (2% of ωB97M-V's).", "of_which_eV": {"zero-point": 0.04, "spin–orbit": 0.05}}, "the_ion's_relaxation_from_the_neutral's_structure_in_ωB97M-V_eV": -0.41, "the_orbital_that_is_emptied_in_ωB97M-V": {"without_that_electron_it_is_a": "doublet"}}, "attachment": {"vertical_electron_affinity": {"eV": {"ωB97M-V": 0.5, "PBE0-D3(BJ)": 0.54, "r²SCAN-D4": 0.58, "B2GP-PLYP-D3(BJ)": 0.59, "CCSD(T)": 0.67}, "agreement": "They agree on its sign, and span 0.17 eV (34% of ωB97M-V's).", "of_which_eV": {"spin–orbit": 0.02}}, "adiabatic_electron_affinity": {"eV": {"ωB97M-V": 0.53, "PBE0-D3(BJ)": 0.55, "r²SCAN-D4": 0.53, "B2GP-PLYP-D3(BJ)": 0.62, "CCSD(T)": 0.71}, "agreement": "They agree on its sign, and span 0.18 eV (34% of ωB97M-V's).", "of_which_eV": {"zero-point": 0.04, "spin–orbit": -0.01}}, "anion's_vertical_detachment_energy": {"eV": {"ωB97M-V": 0.56, "PBE0-D3(BJ)": 0.59, "r²SCAN-D4": 0.55, "B2GP-PLYP-D3(BJ)": 0.65, "CCSD(T)": 0.72}, "agreement": "They agree on its sign, and span 0.17 eV (30% of ωB97M-V's).", "of_which_eV": {"spin–orbit": 0.0}}, "the_ion's_relaxation_from_the_neutral's_structure_in_ωB97M-V_eV": -0.02, "the_extra_electron's_orbital_in_the_relaxed_anion_in_ωB97M-V": {"note": "One of the two states is a broken-symmetry singlet, which can make this orbital too local.", "without_that_electron_it_is_a": "singlet"}}, "breaking": {"a_threshold_is": "The least energy that an electron has to bring, for two parts at rest in their lowest forms. An ion can appear later than that, since no barrier or rate of breaking is calculated, and attachment happens only at the molecule's resonances, which aren't calculated either. A negative threshold means that the step gives out energy. To break a bond into neutrals or an ion pair, an electron usually has to excite the molecule first, which can take several eV more than the energy given. Only the breaks that are listed were calculated, and another, such as one within a ligand or the loss of H2 or HX, may need less.", "breaks": [{"parts": [{"species": "HfF", "name": "hafnium monofluoride", "spins": {"HfF": "doublet", "HfF⁺": "singlet", "HfF⁻": "triplet"}, "in_ωB97M-V_eV": {"adiabatic ionisation energy": 7.15, "adiabatic electron affinity": -0.01}}, {"species": "Cp", "name": "cyclopentadienyl radical", "spins": {"Cp": "doublet", "Cp⁺": "triplet", "Cp⁻": "singlet"}, "in_ωB97M-V_eV": {"adiabatic ionisation energy": 8.32, "adiabatic electron affinity": 1.78}}], "thresholds": [{"bond dissociation energy at 0 K": "HfCpF → HfF + Cp", "eV": {"ωB97M-V": 4.26, "PBE0-D3(BJ)": 4.34, "r²SCAN-D4": 4.38, "B2GP-PLYP-D3(BJ)": 4.4, "CCSD(T)": 4.22}, "agreement": "They agree on its sign, and span 0.18 eV (4% of ωB97M-V's).", "of_which_eV": {"zero-point": -0.15, "spin–orbit": -0.04}}, {"dissociative ionisation": "e⁻ + HfCpF → HfF⁺ + Cp + 2 e⁻", "eV": {"ωB97M-V": 11.41, "PBE0-D3(BJ)": 11.46, "r²SCAN-D4": 11.4, "B2GP-PLYP-D3(BJ)": 11.55, "CCSD(T)": 11.44}, "agreement": "They agree on its sign, and span 0.15 eV (1% of ωB97M-V's).", "of_which_eV": {"zero-point": -0.14, "spin–orbit": 0.01}, "dissociation_energy_of_HfCpF⁺_into_these_in_ωB97M-V_eV": 4.89}, {"dissociative ionisation": "e⁻ + HfCpF → HfF + Cp⁺ + 2 e⁻", "eV": {"ωB97M-V": 12.58, "PBE0-D3(BJ)": 12.59, "r²SCAN-D4": 12.57, "B2GP-PLYP-D3(BJ)": 12.58, "CCSD(T)": 12.62}, "agreement": "They agree on its sign, and span 0.05 eV (0% of ωB97M-V's).", "of_which_eV": {"zero-point": -0.07, "spin–orbit": -0.04}, "dissociation_energy_of_HfCpF⁺_into_these_in_ωB97M-V_eV": 6.06}, {"dissociative attachment": "e⁻ + HfCpF → HfF⁻ + Cp", "eV": {"ωB97M-V": 4.28, "PBE0-D3(BJ)": 4.13, "r²SCAN-D4": 4.09, "B2GP-PLYP-D3(BJ)": 4.36, "CCSD(T)": 4.11}, "agreement": "They agree on its sign, and span 0.27 eV (6% of ωB97M-V's).", "of_which_eV": {"zero-point": -0.15, "spin–orbit": 0.06}, "dissociation_energy_of_HfCpF⁻_into_these_in_ωB97M-V_eV": 4.8}, {"dissociative attachment": "e⁻ + HfCpF → HfF + Cp⁻", "eV": {"ωB97M-V": 2.48, "PBE0-D3(BJ)": 2.61, "r²SCAN-D4": 2.69, "B2GP-PLYP-D3(BJ)": 2.56, "CCSD(T)": 2.41}, "agreement": "They agree on its sign, and span 0.28 eV (11% of ωB97M-V's).", "of_which_eV": {"zero-point": -0.14, "spin–orbit": -0.04}, "dissociation_energy_of_HfCpF⁻_into_these_in_ωB97M-V_eV": 3.01}, {"ion pair": "e⁻ + HfCpF → HfF⁺ + Cp⁻ + e⁻", "eV": {"ωB97M-V": 9.63, "PBE0-D3(BJ)": 9.73, "r²SCAN-D4": 9.71, "B2GP-PLYP-D3(BJ)": 9.71, "CCSD(T)": 9.63}, "agreement": "They agree on its sign, and span 0.10 eV (1% of ωB97M-V's).", "of_which_eV": {"zero-point": -0.14, "spin–orbit": 0.01}}]}, {"parts": [{"species": "HfCp", "name": "(cyclopentadienyl)hafnium", "spins": {"HfCp": "doublet", "HfCp⁺": "singlet", "HfCp⁻": "triplet"}, "in_ωB97M-V_eV": {"adiabatic ionisation energy": 5.97, "adiabatic electron affinity": 0.23}}, {"species": "F", "name": "fluorine atom", "spins": {"F": "doublet", "F⁺": "triplet", "F⁻": "singlet"}, "in_ωB97M-V_eV": {"adiabatic ionisation energy": 17.43, "adiabatic electron affinity": 3.34}}], "thresholds": [{"bond dissociation energy at 0 K": "HfCpF → HfCp + F", "eV": {"ωB97M-V": 6.93, "PBE0-D3(BJ)": 6.82, "r²SCAN-D4": 7.02, "B2GP-PLYP-D3(BJ)": 6.95, "CCSD(T)": 6.79}, "agreement": "They agree on its sign, and span 0.23 eV (3% of ωB97M-V's).", "of_which_eV": {"zero-point": -0.05, "spin–orbit": -0.06}}, {"dissociative ionisation": "e⁻ + HfCpF → HfCp⁺ + F + 2 e⁻", "eV": {"ωB97M-V": 12.9, "PBE0-D3(BJ)": 12.73, "r²SCAN-D4": 12.92, "B2GP-PLYP-D3(BJ)": 12.89, "CCSD(T)": 12.96}, "agreement": "They agree on its sign, and span 0.23 eV (2% of ωB97M-V's).", "of_which_eV": {"zero-point": -0.03, "spin–orbit": 0.0}, "dissociation_energy_of_HfCpF⁺_into_these_in_ωB97M-V_eV": 6.38}, {"dissociative ionisation": "e⁻ + HfCpF → HfCp + F⁺ + 2 e⁻", "eV": {"ωB97M-V": 24.36, "PBE0-D3(BJ)": 24.25, "r²SCAN-D4": 24.55, "B2GP-PLYP-D3(BJ)": 24.32, "CCSD(T)": 24.12}, "agreement": "They agree on its sign, and span 0.43 eV (2% of ωB97M-V's).", "of_which_eV": {"zero-point": -0.05, "spin–orbit": -0.06}, "dissociation_energy_of_HfCpF⁺_into_these_in_ωB97M-V_eV": 17.83}, {"dissociative attachment": "e⁻ + HfCpF → HfCp⁻ + F", "eV": {"ωB97M-V": 6.7, "PBE0-D3(BJ)": 6.33, "r²SCAN-D4": 6.49, "B2GP-PLYP-D3(BJ)": 6.66, "CCSD(T)": 6.4}, "agreement": "They agree on its sign, and span 0.37 eV (6% of ωB97M-V's).", "of_which_eV": {"zero-point": -0.1, "spin–orbit": 0.01}, "dissociation_energy_of_HfCpF⁻_into_these_in_ωB97M-V_eV": 7.23}, {"dissociative attachment": "e⁻ + HfCpF → HfCp + F⁻", "eV": {"ωB97M-V": 3.6, "PBE0-D3(BJ)": 3.6, "r²SCAN-D4": 3.74, "B2GP-PLYP-D3(BJ)": 3.6, "CCSD(T)": 3.45}, "agreement": "They agree on its sign, and span 0.29 eV (8% of ωB97M-V's).", "of_which_eV": {"zero-point": -0.05, "spin–orbit": -0.06}, "dissociation_energy_of_HfCpF⁻_into_these_in_ωB97M-V_eV": 4.12}, {"ion pair": "e⁻ + HfCpF → HfCp⁺ + F⁻ + e⁻", "eV": {"ωB97M-V": 9.57, "PBE0-D3(BJ)": 9.51, "r²SCAN-D4": 9.63, "B2GP-PLYP-D3(BJ)": 9.53, "CCSD(T)": 9.61}, "agreement": "They agree on its sign, and span 0.12 eV (1% of ωB97M-V's).", "of_which_eV": {"zero-point": -0.03, "spin–orbit": 0.01}}]}], "notes": ["In ωB97M-V the lowest dissociative ionisation here is e⁻ + HfCpF → HfF⁺ + Cp + 2 e⁻, at 11.41 eV. It's the lowest in the other methods too.", "In ωB97M-V the lowest dissociative attachment here is e⁻ + HfCpF → HfF + Cp⁻, at 2.48 eV. It's the lowest in the other methods too."]}, "structures": [{"species": "HfCpF", "spin": "singlet", "⟨S²⟩_in_ωB97M-V": 0.41, "spins_relaxed": ["singlet", "triplet"], "electronic_energies_of_other_low_spins_over_this_one_eV": {"triplet": {"ωB97M-V": 0.28, "PBE0-D3(BJ)": 0.04, "r²SCAN-D4": -0.01, "B2GP-PLYP-D3(BJ)": 0.13}}, "starts_relaxed": {"by the learned potential": 50, "by DFT": 2}, "in_ωB97X-D3(BJ)": {"parts": [{"part": "Hf", "count": 1, "Hirshfeld_charge_e": 0.45, "Hirshfeld_spin": 0.0}, {"part": "Cp", "count": 1, "distances_Å": {"Hf–C": [2.507, 2.516, 2.521, 2.536, 2.539]}, "Hirshfeld_charge_e": -0.14, "Hirshfeld_spin": 0.0}, {"part": "F", "count": 1, "distances_Å": {"Hf–F": 1.926}, "Hirshfeld_charge_e": -0.31, "Hirshfeld_spin": 0.0}], "angles_degrees": {"Cp–Hf–F": [179]}, "zero_point_energy_eV": 2.325, "atoms_Å": "Hf 0.000 0.000 0.000; C -1.036 -0.909 -2.129; C -1.524 0.405 -1.961; C -2.337 0.424 -0.803; C -2.347 -0.881 -0.259; C -1.544 -1.702 -1.079; H -0.381 -1.247 -2.919; H -1.316 1.247 -2.605; H -2.865 1.280 -0.411; H -2.879 -1.196 0.627; H -1.344 -2.753 -0.924; F 1.508 0.498 1.090"}}, {"species": "HfCpF⁺", "spin": "doublet", "⟨S²⟩_in_ωB97M-V": 0.75, "starts_relaxed": {"by the learned potential": 18, "by DFT": 3}, "in_ωB97X-D3(BJ)": {"parts": [{"part": "Hf", "count": 1, "Hirshfeld_charge_e": 1.0, "Hirshfeld_spin": 0.87}, {"part": "Cp", "count": 1, "distances_Å": {"Hf–C": [2.368, 2.403, 2.403, 2.483, 2.483]}, "Hirshfeld_charge_e": 0.23, "Hirshfeld_spin": 0.13}, {"part": "F", "count": 1, "distances_Å": {"Hf–F": 1.879}, "Hirshfeld_charge_e": -0.22, "Hirshfeld_spin": 0.01}], "angles_degrees": {"Cp–Hf–F": [123]}, "zero_point_energy_eV": 2.361, "atoms_Å": "Hf 0.000 0.000 0.000; C -2.391 0.157 -0.190; C -2.112 0.747 1.071; C -1.566 -0.243 1.912; C -1.499 -1.460 1.183; C -2.030 -1.215 -0.113; H -2.832 0.653 -1.043; H -2.283 1.784 1.331; H -1.242 -0.105 2.936; H -1.145 -2.410 1.558; H -2.117 -1.940 -0.910; F 0.690 -0.873 -1.513"}}, {"species": "HfCpF⁻", "spin": "doublet", "⟨S²⟩_in_ωB97M-V": 0.76, "spins_relaxed": ["doublet", "quartet"], "starts_relaxed": {"by the learned potential": 36, "by DFT": 6}, "in_ωB97X-D3(BJ)": {"parts": [{"part": "Hf", "count": 1, "Hirshfeld_charge_e": -0.09, "Hirshfeld_spin": 0.81}, {"part": "Cp", "count": 1, "distances_Å": {"Hf–C": [2.489, 2.532, 2.537, 2.609, 2.612]}, "Hirshfeld_charge_e": -0.55, "Hirshfeld_spin": 0.19}, {"part": "F", "count": 1, "distances_Å": {"Hf–F": 1.959}, "Hirshfeld_charge_e": -0.36, "Hirshfeld_spin": 0.0}], "angles_degrees": {"Cp–Hf–F": [176]}, "zero_point_energy_eV": 2.287, "atoms_Å": "Hf 0.000 0.000 0.000; C -1.178 -0.905 -2.145; C -1.630 0.416 -1.998; C -2.357 0.506 -0.790; C -2.356 -0.781 -0.183; C -1.617 -1.654 -1.030; H -0.554 -1.272 -2.947; H -1.411 1.236 -2.667; H -2.837 1.393 -0.405; H -2.869 -1.057 0.725; H -1.435 -2.704 -0.861; F 1.522 0.379 1.174"}}], "notes_on_the_results": {"doubts": ["In ωB97M-V, HfCpF is a mixture of spins (⟨S²⟩ is 0.41, against 0.00 for a pure singlet), and no energy is corrected for that.", "In ωB97M-V, HfF⁺ is a mixture of spins (⟨S²⟩ is 0.38, against 0.00 for a pure singlet), and no energy is corrected for that.", "In the reference determinant of CCSD(T), HfCp is a mixture of spins (⟨S²⟩ is 0.97, against 0.75 for a pure doublet), which makes CCSD(T) and B2GP-PLYP-D3(BJ) less sure.", "The methods disagree on the spin of HfCp⁺: the triplet is lower in PBE0-D3(BJ) and r²SCAN-D4, by up to 0.08 eV. The relaxed HfCp⁺ is taken as the singlet in every method.", "In ωB97M-V, HfCp⁺ is a mixture of spins (⟨S²⟩ is 0.61, against 0.00 for a pure singlet), and no energy is corrected for that.", "In the reference determinant of CCSD(T), HfCp⁻ is a mixture of spins (⟨S²⟩ is 2.22, against 2.00 for a pure triplet), which makes CCSD(T) and B2GP-PLYP-D3(BJ) less sure.", "The lowest state of HfCpF⁺ at the neutral's structure differs from the neutral's by more than one electron's orbital, so a spectrum's first strong band may be another's.", "In ωB97M-V, HfCpF at the anion's structure is a mixture of spins (⟨S²⟩ is 0.44, against 0.00 for a pure singlet), and no energy is corrected for that."]}, "run_times": ["search over shapes, conformers and spins, with the learned potential OrbMol-v2, 2 runs (11 to 12 atoms): 37 to 38 s each on 4 vCPUs (AMD EPYC).", "ωB97X-D3(BJ) relaxations of a neutral species, with its vibrations, and its single points in four functionals and with spin–orbit coupling, and its ions at that structure, its Hartree–Fock orbitals and its dipole in small fields, in PySCF, 2 runs (11 to 12 atoms): 1,444 to 2,050 s each on 8 vCPUs (AMD EPYC).", "CCSD(T) in a quadruple-zeta basis, in PySCF, 12 runs (11 to 12 atoms): 1,171 to 5,622 s each on 16 vCPUs (AMD EPYC, Intel Xeon).", "search over the ions' shapes, conformers and spins, with the learned potential OrbMol-v2, 3 runs (10 to 12 atoms): 28 to 55 s each on 4 vCPUs (AMD EPYC).", "ωB97X-D3(BJ) relaxations of a cation, with its vibrations, and its single points in four functionals and with spin–orbit coupling, in PySCF, 2 runs (11 to 12 atoms): 960 to 1,388 s each on 8 vCPUs (AMD EPYC).", "ωB97X-D3(BJ) relaxations of an anion, with its vibrations, and its single points in four functionals and with spin–orbit coupling, in PySCF, 2 runs (11 to 12 atoms): 1,619 to 2,509 s each on 8 vCPUs (AMD EPYC).", "ωB97X-D3(BJ) relaxations of a neutral species, with its vibrations, and its single points in four functionals and with spin–orbit coupling, and its ions at that structure, its Hartree–Fock orbitals and its dipole in small fields, in PySCF, 3 runs (1 to 10 atoms): 14 to 519 s each on 4 vCPUs (AMD EPYC).", "CCSD(T) in a quadruple-zeta basis, in PySCF, 6 runs (1 to 2 atoms): 7 to 181 s each on 4 vCPUs (AMD EPYC).", "ωB97X-D3(BJ) relaxations of a cation, with its vibrations, and its single points in four functionals and with spin–orbit coupling, in PySCF, 3 runs (1 to 10 atoms): 10 to 537 s each on 4 vCPUs (AMD EPYC).", "ωB97X-D3(BJ) relaxations of an anion, with its vibrations, and its single points in four functionals and with spin–orbit coupling, in PySCF, 3 runs (1 to 10 atoms): 13 to 441 s each on 4 vCPUs (AMD EPYC).", "CCSD(T) in a quadruple-zeta basis, in PySCF, 3 runs (10 atoms): 145 to 487 s each on 8 vCPUs (AMD EPYC, Intel Xeon).", "a repeat of two charges' ωB97M-V single points, for the orbital between them, in PySCF, 3 runs (12 atoms): 212 to 383 s each on 8 vCPUs (AMD EPYC, Intel Xeon)."]}